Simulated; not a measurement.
{"subject": "Segregation of Ti in place of Mo to the coincidence interface of tetragonal MoSi2(110) with bcc Ta(110)", "series": ["Guests in place of Mo at the coincidence interface of tetragonal MoSi2(110) with bcc Ta(110), in which the guest changes", "Ti in place of Mo at the interfaces of MoSi2 (C11b), in which the other material or the faces that meet changes"], "method": "Plane-wave PAW r²SCAN, at a cutoff of 450 eV, with no spin–orbit coupling, zero-point energy or entropy. The periodic cell has 164 sites and one guest for every 1.06 nm² of the interface, 9.1 Å from its images. Its size is fixed, and its second interface, whose atoms are held, is 13.6 Å away across the MoSi2. The learned potential PET-MAD proposed forms at the interface from 30 starts. r²SCAN relaxed 4 of those forms, mostly the likeliest to be lowest. The perfect crystal, in a cell of 81 sites, was searched likewise. Throughout, the perfect crystal included, the guest replaces one Mo atom. It may prefer another sort of site, which isn't compared here. A guest beside a vacancy wasn't tried, and a large one may lie lower there. Nor was it tried on the sites of the Ta or inside that, where it may lie lower. Relaxations ran to 0.015 eV/Å, looser than the program's default, on 4 k-points with a Gaussian smearing of 0.25 eV. Each energy is a single point on 22 k-points, at a smearing of 0.15 eV, with a search for lower electronic states, extrapolated to no smearing. In those the program solves a few k-points and interpolates to the rest, which isn't its default, and the search's trials take a coarser mesh. The other cells' meshes are about as dense. The other methods are such single points on r²SCAN's lowest structures, scaled to their own volume of MoSi2: PBEsol (330 eV, lengths × 0.9978) and RPBE (330 eV, lengths × 1.0101). Neighbours are an element's atoms up to 1.25 times as far as its nearest. A segregation energy is a form's energy less that of the guest's lowest form in the perfect crystal, so a negative one means that the interface binds it. The perfect crystal's lowest form was also relaxed in r²SCAN in a cell of 432 sites. That changes its lowest energy by -0.06 eV in r²SCAN, -0.03 eV in PBEsol and -0.03 eV in RPBE, and the segregation energies count from there. Whether the guest would dissolve or precipitate isn't tested.", "known_errors": "In our tests on 6 cases at interfaces, twice the area moved the lowest segregation energy by 0.04 eV on average (8% of the mean size, and at most 0.11 eV), and the change in the work of separation by 0.07 eV on average (8% of the mean size, and at most 0.18 eV). Harder searches on other potentials found a form over 0.05 eV lower, in the bulk or at the interface, in none of 20 random cases, and on the faces in 4 of 20. None of those tests had a compound wire or SiO2. In MoSi2 and WSi2 a defect's energy can converge slowly with the cell's size. So a weak binding's sign may differ at a lower coverage. ", "lab_check": "Too few measurements could be compared to pass or fail our segregation energies at interfaces. Against the only one, a loosely measured enthalpy at Al's interface with Al₂O₃, r²SCAN bound the guest too weakly, by 57% of the measured size.", "clean_interface": {"method": "r²SCAN", "surface_cells_of_wire_and_partner": [3, 7], "angle_between_their_shortest_lattice_vectors_deg": 24.7, "wire_strain_percent": 0, "partner_principal_strains_percent": [1.4, -3.1], "wire_thickness_A": 13.6, "partner_thickness_A": 9.4, "wire_atoms_in_a_full_layer": 18, "wire_atoms_added_at_the_interface": 0, "wires_outer_layers": [{"atoms": 18, "spacing_from_the_partners_first_layer_A": 2.33}], "pairs_across_the_interface": {"Mo-Ta": {"shortest_A": 2.72, "within_3.89_A": {"pairs_per_nm2": 18.8, "mean_A": 3.07}}, "Si-Ta": {"shortest_A": 2.63, "within_3.37_A": {"pairs_per_nm2": 26.4, "mean_A": 2.77}}}, "work_of_separation_J_m2": 4.39, "work_of_parting_one_layer_within_the_wire_J_m2": 3.89, "found_by": "learned potentials' searches over translations and the number of the wire's formula units, with the lowest forms relaxed in r²SCAN. The orientation and termination were chosen, and the interface was kept sharp."}, "in_the_perfect_crystal": [{"form": "in place of Mo", "r²SCAN": {"site_without_the_guest": {"neighbours": "10 Si at a mean 2.60 Å and 4 Mo at a mean 3.20 Å", "Voronoi_volume_A3": 13.3}, "guest_to_neighbours_A": {"Si": [2.59, 2.59, 2.6, 2.6, 2.6, 2.6, 2.6, 2.6, 2.6, 2.6], "Mo": [3.22, 3.22, 3.22, 3.22]}, "guest_Voronoi_volume_A3": 13.2, "largest_move_of_the_host_A": 0.03, "guest_Bader_charge_e": 1.18, "guest_Hirshfeld_moment_muB": 0.0}, "PBEsol": {"guest_Hirshfeld_moment_muB": 0.0}, "RPBE": {"guest_Hirshfeld_moment_muB": 0.0}}], "at_the_interface": [{"form": "in place of Mo, 1.2 Å from the plane", "such_places_per_nm2": 3.77, "r²SCAN": {"site_without_the_guest": {"neighbours": "8 Si at a mean 2.59 Å, 3 Ta at a mean 2.99 Å and 2 Mo at a mean 3.15 Å", "Voronoi_volume_A3": 13.9}, "guest_to_neighbours_A": {"Si": [2.6, 2.61, 2.61, 2.61, 2.61, 2.62, 2.65, 2.66], "Ta": [2.7, 2.89, 3.12], "Mo": [3.07, 3.33]}, "guest_Voronoi_volume_A3": 14.1, "largest_move_of_the_host_A": 0.08, "guest_Bader_charge_e": 1.16, "guest_Hirshfeld_moment_muB": 0.0, "segregation_energy_eV": -0.36}, "PBEsol": {"guest_Hirshfeld_moment_muB": 0.0}, "RPBE": {"guest_Hirshfeld_moment_muB": 0.0}}, {"form": "in place of Mo, 1.2 Å from the plane (the roomiest site)", "such_places_per_nm2": 1.88, "r²SCAN": {"site_without_the_guest": {"neighbours": "8 Si at a mean 2.61 Å, 2 Ta at a mean 2.79 Å and 2 Mo at a mean 3.16 Å", "Voronoi_volume_A3": 14.0}, "guest_to_neighbours_A": {"Si": [2.59, 2.59, 2.6, 2.6, 2.63, 2.63, 2.64, 2.64], "Ta": [2.75, 2.75], "Mo": [3.19, 3.19]}, "guest_Voronoi_volume_A3": 14.0, "largest_move_of_the_host_A": 0.03, "guest_Bader_charge_e": 1.14, "guest_Hirshfeld_moment_muB": 0.0, "segregation_energy_eV": -0.22}}, {"form": "in place of Mo, 3.4 Å from the plane", "such_places_per_nm2": 3.77, "r²SCAN": {"site_without_the_guest": {"neighbours": "10 Si at a mean 2.61 Å and 4 Mo at a mean 3.17 Å", "Voronoi_volume_A3": 13.4}, "guest_to_neighbours_A": {"Si": [2.59, 2.6, 2.6, 2.61, 2.61, 2.62, 2.62, 2.64, 2.64, 2.67], "Mo": [3.03, 3.18, 3.23, 3.24]}, "guest_Voronoi_volume_A3": 13.4, "largest_move_of_the_host_A": 0.05, "guest_Bader_charge_e": 1.24, "guest_Hirshfeld_moment_muB": 0.0, "segregation_energy_eV": -0.12}}, {"form": "in place of Mo, 3.4 Å from the plane (the tightest site)", "such_places_per_nm2": 1.88, "r²SCAN": {"site_without_the_guest": {"neighbours": "10 Si at a mean 2.61 Å and 4 Mo at a mean 3.19 Å", "Voronoi_volume_A3": 13.4}, "guest_to_neighbours_A": {"Si": [2.59, 2.59, 2.59, 2.59, 2.61, 2.61, 2.62, 2.62, 2.64, 2.64], "Mo": [3.15, 3.15, 3.24, 3.24]}, "guest_Voronoi_volume_A3": 13.3, "largest_move_of_the_host_A": 0.03, "guest_Bader_charge_e": 1.22, "guest_Hirshfeld_moment_muB": 0.0, "segregation_energy_eV": -0.09}}], "lowest_form": {"segregation_energy_eV": {"r²SCAN": -0.36, "PBEsol": -0.28, "RPBE": -0.27}, "agreement": "The methods agree on the sign. In r²SCAN, PBEsol and RPBE the interface binds the guest. They span 0.09 eV, or 25% of the largest."}, "cohesion": {"method": "The cell is parted between its two materials by 13 Å of vacuum, with a dipole correction, and relaxed. The change in the work of separation is the guest's energy on the faces less that in its lowest form at the interface (Rice and Wang's measure), so a positive one strengthens it and a negative one embrittles it. This is ideal brittle parting, with no plasticity, and it matters only as far as the guest gathers there. r²SCAN relaxed 3 of the potential's forms on the faces. The two materials stay joined at the cell's second interface.", "lab_check": "This sort missed its lab check, of the sign of a guest's effect on adhesion. With the guest in the lowest form that counted on either face, r²SCAN (in some cases r²SCAN+rVV10) had the right sign in 12 of 13 cases where it lowers a measured adhesion, and in 6 of 11 where it raises one (3 of 11 before we found values on oxides' faces unsound, and stopped counting them). With the guest kept on the wire's face those were 9 of 13 and 9 of 11. Most of the measurements are loose, and a bare face can be far more reactive than a real one.", "with_the_guest_on_the_face_of_the_wire": {"form": "in place of Mo, in the outermost plane of the face of MoSi2", "r²SCAN": {"site_without_the_guest": {"neighbours": "8 Si at a mean 2.59 Å and 2 Mo at a mean 3.15 Å"}, "guest_to_neighbours_A": {"Si": [2.65, 2.65, 2.65, 2.65, 2.65, 2.65, 2.67, 2.67], "Mo": [3.29, 3.29]}, "largest_move_of_the_host_A": 0.07, "guest_Bader_charge_e": 1.22, "guest_Hirshfeld_moment_muB": 0.0, "change_in_work_function_eV": -0.12, "segregation_energy_eV": -0.86}, "PBEsol": {"guest_Hirshfeld_moment_muB": 0.0}, "RPBE": {"guest_Hirshfeld_moment_muB": 0.0}, "change_in_work_of_separation_eV_per_guest": {"r²SCAN": -0.51, "PBEsol": -0.49, "RPBE": -0.49}, "at_this_coverage": {"r²SCAN": {"J_m2": -0.08, "percent_of_the_clean_work": -1.8}}, "agreement": "The methods agree on the sign. In r²SCAN, PBEsol and RPBE it lowers the work of separation of the interface. They span 0.02 eV, or 4% of the largest."}, "with_the_guest_on_the_face_of_the_other_material": {"form": "2.0 Å beyond the outermost plane of the face of Ta, with one Mo site left empty on the other face", "r²SCAN": {"site_without_the_guest": {"neighbours": "8 Si at a mean 2.59 Å and 2 Mo at a mean 3.15 Å"}, "guest_to_neighbours_A": {"Ta": [2.67, 2.67, 3.0, 3.0]}, "largest_move_of_the_host_A": 0.06, "guest_Bader_charge_e": 0.54, "guest_Hirshfeld_moment_muB": 1.7, "change_in_work_function_eV": -0.7, "segregation_energy_eV": 1.53}, "PBEsol": {"guest_Hirshfeld_moment_muB": 1.16}, "RPBE": {"guest_Hirshfeld_moment_muB": 1.39}, "change_in_work_of_separation_eV_per_guest": {"r²SCAN": 1.89, "PBEsol": 2.2, "RPBE": 1.88}, "at_this_coverage": {"r²SCAN": {"J_m2": 0.29, "percent_of_the_clean_work": 6.5}}, "agreement": "The methods agree on the sign. In r²SCAN, PBEsol and RPBE it raises the work of this parting, which isn't the easiest. They span 0.32 eV, or 15% of the largest."}, "notes_on_the_results": {"doubts": ["The clean MoSi2 parts more easily within itself, so this isn't where the joint would break, and its own atoms may also gain by staying on the other face."]}}, "structure": {"about": "The lowest form at the interface, relaxed in r²SCAN, in Å, from the guest outwards. The interface is normal to z.", "cell": [[-4.539, 7.837, 0.0], [-9.013, -7.837, 0.0], [0.0, 0.0, 23.066]], "atoms": "Ti 0.00 0.00 0.00; Si 1.20 0.48 -2.26; Si 0.03 -2.61 0.06; Si 2.37 1.10 -0.01; Si -1.05 -0.80 -2.25; Si 0.03 2.61 0.00; Si -2.21 -1.41 0.00; Si -2.29 1.34 0.09; Si 2.29 -1.37 -0.01; Ta 0.89 -1.11 2.30; Ta -1.76 0.03 2.29; Mo -1.06 1.80 -2.25; Ta 1.19 1.80 2.26; Mo 1.20 -2.10 -2.29; Ta -1.37 2.83 2.30; Si 1.20 3.12 -2.28; Si -3.33 0.52 -2.25; Ta -2.00 -2.70 2.37; Si -1.06 -3.40 -2.26; Si 3.47 -0.80 -2.29; Mo 2.36 3.73 -0.10; Mo -2.23 3.85 -0.10; Mo -4.46 -0.14 -0.04; Ta 3.78 0.78 2.30; Mo 3.47 1.79 -2.28; Mo -3.31 -2.11 -2.25; Mo 0.07 -0.15 -4.54; Ta 0.54 -3.90 2.30; Mo -2.18 -4.06 -0.05; Mo 4.61 -0.20 -0.10; Ta 3.47 -2.10 2.28; Ta -0.24 0.96 4.68; Si 0.08 5.04 -0.02; Ta -4.30 1.23 2.39; Ta -0.55 -1.84 4.71; Si -1.06 4.42 -2.29; Si 0.06 2.45 -4.53; Si -2.18 1.15 -4.53; Si 4.63 2.32 0.06; Si 2.34 1.16 -4.53; Si -4.42 -2.79 0.00; Si -2.19 -1.47 -4.53; Ta 2.32 -0.15 4.69; Si 2.33 -1.47 -4.54; Si 0.09 -2.76 -4.54; Si 0.06 -5.32 0.00; Si 1.21 -4.71 -2.27; Ta -4.61 -1.52 2.38; Ta 1.48 4.69 2.29; Ta -3.14 -0.71 4.71; Ta -2.83 2.07 4.72; Ta 2.03 -2.96 4.68; Ta 4.11 3.60 2.30; Ta 2.62 2.65 4.68; Ta 0.06 3.77 4.71; Si 3.46 4.41 -2.28; Si -5.56 -0.82 -2.25; Si 5.72 0.48 -2.28; Si -3.29 -4.74 -2.26; Mo 1.20 5.71 -2.29; Mo -2.19 3.76 -4.53; Mo 2.33 3.76 -4.54; Mo -4.44 -0.15 -4.53; Ta -2.36 -5.43 2.38; Mo 4.60 -0.15 -4.54; Mo -2.17 -4.07 -4.54; Mo -1.04 -6.03 -2.25; Ta -0.87 -4.63 4.71; Si 2.36 6.24 0.07; Ta 6.39 -0.33 2.31; Si 0.08 5.08 -4.54; Ta -3.48 -3.50 4.71; Ta 4.90 -1.26 4.68; Si 4.58 2.45 -4.54; Si -4.42 -2.76 -4.53; Si 1.19 0.49 -6.80; Si -1.04 -0.80 -6.80; Si 0.07 -5.39 -4.53; Si -2.16 -6.72 0.01; Mo -1.06 1.81 -6.79; Ta 0.90 -1.00 7.05; Ta 5.22 1.54 4.72; Ta -1.69 0.11 7.01; Mo 1.21 -2.12 -6.79; Ta 1.20 1.81 7.02; Ta -5.76 0.41 4.72; Si 1.21 3.12 -6.80; Si -3.33 0.49 -6.80; Si 3.48 -0.80 -6.80; Si -1.06 -3.43 -6.80; Ta -1.37 2.91 7.05; Ta -2.00 -2.67 7.01; Ta 2.95 5.46 4.72; Mo 3.46 1.80 -6.79; Mo -3.31 -2.11 -6.80; Ta 0.58 -3.81 7.01; Ta 3.76 0.70 7.05; Ta 3.47 -2.11 7.02; Si 2.31 6.37 -4.54; Si -1.08 4.41 -6.80; Ta -4.27 1.25 7.02; Si -2.15 -6.68 -4.53; Si 1.22 -4.72 -6.80; Ta -4.62 -1.55 7.01; Ta 1.49 4.61 7.05; Si 3.44 4.41 -6.80; Si -5.55 -0.80 -6.80; Ta 4.08 3.50 7.01; Si 5.71 0.49 -6.80; Si -3.29 -4.72 -6.80; Mo 1.19 5.72 -6.79; Mo 0.06 -0.14 -9.05; Mo -1.04 -6.03 -6.80; Ta -2.35 -5.47 7.02; Si 0.07 2.46 -9.05; Si -2.19 1.17 -9.06; Si 2.33 1.15 -9.05; Si -2.19 -1.44 -9.08; Si 2.34 -1.46 -9.05; Si 0.08 -2.75 -9.06; Ta -0.23 0.88 9.44; Ta -0.59 -1.94 9.42; Ta 2.33 -0.15 9.46; Ta -3.14 -0.75 9.35; Ta -2.86 1.98 9.42; Mo -2.21 3.78 -9.05; Mo 2.34 3.75 -9.05; Mo -4.44 -0.15 -9.09; Ta 2.04 -3.04 9.44; Mo 4.61 -0.17 -9.05; Ta 2.63 2.73 9.44; Ta 0.06 3.76 9.46; Mo -2.17 -4.07 -9.09; Ta 1.81 7.42 7.01; Si 0.06 5.07 -9.05; Si 4.59 2.44 -9.06; Si -4.42 -2.78 -9.08; Ta -0.87 -4.66 9.35; Si 0.08 -5.36 -9.08; Ta -3.48 -3.48 9.35; Ta 4.90 -1.19 9.44; Ta 5.26 1.63 9.42; Ta -5.75 0.44 9.35; Si 2.32 6.36 -9.06; Ta 2.99 5.55 9.42; Si 1.17 0.57 -11.32; Mo -1.09 1.87 -11.24; Si -1.10 -0.66 -11.40; Mo 1.18 -2.05 -11.24; Si -2.16 -6.70 -9.08; Si 1.22 3.04 -11.32; Si -3.33 0.54 -11.34; Si -1.06 -3.38 -11.34; Si 3.49 -0.88 -11.32; Mo 3.48 1.75 -11.24; Mo -3.31 -2.11 -11.30; Si -1.10 4.49 -11.32; Si 1.17 -4.58 -11.40; Mo 1.22 5.66 -11.24; Si -5.55 -0.85 -11.34; Si 3.50 4.27 -11.40; Si -3.28 -4.77 -11.34; Si 5.77 0.35 -11.40; Mo -1.04 -6.03 -11.30"}, "run_times": ["relaxations with the learned potential PET-MAD, which propose the guest's sites, 3 runs (81 to 164 atoms): 56 to 209 s each on 16 vCPUs (AMD EPYC, Intel Xeon).", "r²SCAN relaxation, 14 runs (81 to 164 atoms): 53 to 1,486 s each on 8 vCPUs (AMD EPYC, AMD EPYC 9755, Intel Xeon, Intel Xeon 6975P-C).", "r²SCAN single point, with a search for lower electronic states, in the DFT code, 4 runs (81 atoms): 231 to 467 s each on 8 vCPUs (AMD EPYC).", "PBEsol stresses of the perfect crystal, for its lattice, in the DFT code (3 atoms): 20 s on 16 vCPUs (AMD EPYC).", "PBEsol single point, with a search for lower electronic states, in the DFT code, 4 runs (81 atoms): 114 to 191 s each on 8 vCPUs (AMD EPYC, Intel Xeon).", "RPBE stresses of the perfect crystal, for its lattice, in the DFT code (3 atoms): 19 s on 16 vCPUs (AMD EPYC).", "RPBE single point, with a search for lower electronic states, in the DFT code, 4 runs (81 atoms): 134 to 219 s each on 8 vCPUs (AMD EPYC, Intel Xeon).", "r²SCAN single point, with a search for lower electronic states, in the DFT code, 2 runs (164 atoms): 55 to 122 s each on one H200.", "r²SCAN single point, with a search for lower electronic states, in the DFT code, 4 runs (164 atoms): 822 to 1,700 s each on 16 vCPUs (AMD EPYC, AMD EPYC 9755, Intel Xeon 6975P-C).", "PBEsol single point, with a search for lower electronic states, in the DFT code, 6 runs (164 to 432 atoms): 25 to 36 s each on one H100.", "RPBE single point, with a search for lower electronic states, in the DFT code, 7 runs (164 to 432 atoms): 24 to 41 s each on one H100.", "r²SCAN single point, with a search for lower electronic states, in the DFT code, 5 runs (164 to 432 atoms): 69 to 109 s each on one H100.", "r²SCAN relaxation, 2 runs (164 to 432 atoms): 17 to 31 s each on one H100.", "PBEsol single point, with a search for lower electronic states, in the DFT code (164 atoms): 1,036 s on 16 vCPUs (AMD EPYC 9755).", "rev-vdW-DF2 stresses of the perfect crystal, for its lattice, in the DFT code (3 atoms): 36 s on 16 vCPUs (Intel Xeon).", "rev-vdW-DF2 single point, with a search for lower electronic states, in the DFT code, 2 runs (81 atoms): 227 to 248 s each on 8 vCPUs (AMD EPYC, Intel Xeon).", "rev-vdW-DF2 single point, with a search for lower electronic states, in the DFT code, 2 runs (432 atoms): 33 to 35 s each on one H100."]}